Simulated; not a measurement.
{"formula": "K2TeCl6", "space_group": "Fm-3m", "property": "band gap under pressure", "method": {"name": "r²SCAN+rVV10, from cells of slightly less and more volume with the shape and atoms relaxed, at 0 K", "program": "dft", "known_error": "In our tests of r²SCAN on nine mostly stiff crystals without moments, the gap's dE/d ln V was on average 1.0 eV from the measured one and its dE/dP 7 meV per GPa, though a soft crystal's error per GPa can be many times that."}, "notes": ["The slopes leave out spin–orbit coupling, which can change them.", "The remaining notes are on the crystal's structure and ground state.", "A real form can lie above another if it is made at high pressure or temperature. DFT can also misrank two forms, as r²SCAN puts rutile above anatase, and hcp Co above bcc.", "The gap of a halide in r²SCAN+rVV10 is typically 25 to 35% too narrow, by our tests."], "structure": {"cell": {"a": 10.033}, "sites": [["K", "8c", 0.25, 0.25, 0.25], ["Te", "4a", 0, 0, 0], ["Cl", "24e", 0.2528, 0, 0]], "relaxed_in": "r²SCAN+rVV10", "starting_structure": "a calculated one from the Materials Project"}, "values": {"gap_slope_with_pressure_meV_per_GPa": -106, "gap_slope_with_log_volume_eV": 2.02, "least_direct_gap_slope_with_log_volume_eV": 1.08, "hydrostatic_bulk_modulus_GPa": 19.0}, "ground_state": {"method": "r²SCAN+rVV10", "program": "dft", "energy_above_hull_meV_per_atom": 15, "band_gap_eV": 2.59, "band_gap_with_spin_orbit_eV": 2.5, "magnetic_order": "none"}, "notes_on_the_results": {"notes": ["With 2% less and more volume (steps of 0.02 in ln V), and the shape and atoms relaxed, the pressure changes by +0.41 and −0.35 GPa, which is a bulk modulus of 19.0 GPa.", "The r²SCAN+rVV10 gap changes by −41 meV when squeezed and by +40 meV when stretched, so dE/d ln V is 2.02 eV and dE/dP is −106.5 meV per GPa.", "The least direct gap changes by −22 meV when squeezed and by +22 meV when stretched, so its dE/d ln V is 1.08 eV and its dE/dP is −57.1 meV per GPa.", "The remaining notes are on the crystal's structure and ground state.", "The crystal lies 15 meV per atom above another structure of this formula, one built by analogy with a form of K₂TeBr₆, in space group P2_1/c."]}, "run_times": {"this_property": ["r²SCAN+rVV10 relaxation in a fixed cell, 3 runs (9 atoms, 6×6×6 k-mesh): from 6 s (1 step) to 10 s (3 steps) on 16 vCPUs, summing to 24 s.", "r²SCAN+rVV10 single point with band energies, 3 runs (9 atoms, 4×4×4 k-mesh, bands at 9 k-points): 8 to 9 s each on 4 vCPUs (AMD EPYC), summing to 25 s.", "Together these used 8.1 vCPU-minutes."]}}